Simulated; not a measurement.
{"formula": "YMg2Rh2", "space_group": "P4/mbm", "property": "electric field gradients and quadrupole couplings", "method": {"name": "r²SCAN", "program": "dft", "known_error": "In our tests on 74 crystals, 83 quadrupole couplings of various elements lay typically 10% from the measured ones, and within 25% four times in five, though small ones can be far off."}, "notes": ["The gradients are for atoms at rest. Vzz is the tensor's principal value of largest size. A coupling is the size of eQVzz/h, for the isotope's tabulated quadrupole moment Q (Stone, IAEA, INDC(NDS)-0833, 2021)."], "caution": "Some of these results are doubtful; see the notes after them.", "structure": {"cell": {"a": 7.495, "c": 3.195}, "sites": [["Y", "2a", 0, 0, 0], ["Mg", "4h", 0.1363, 0.6363, 0.5], ["Rh", "4g", 0.3407, 0.8407, 0]], "relaxed_in": "r²SCAN", "starting_structure": "a calculated one from the Alexandria database"}, "values": {"sites": {"Y": {"Vzz_1e21_V_per_m2": 12.0, "asymmetry": 0.0}, "Mg": {"Vzz_1e21_V_per_m2": -0.71, "asymmetry": 0.26, "Vzz_axis": "at right angles to c (towards a neighbouring Mg)", "isotope": "25Mg", "quadrupole_coupling_size_MHz": 3.4, "highest_NQR_line_MHz": 1.01}, "Rh": {"Vzz_1e21_V_per_m2": 10.9, "asymmetry": 0.82}}}, "ground_state": {"method": "r²SCAN", "program": "dft", "energy_above_hull_meV_per_atom": 78, "magnetic_order": "none"}, "notes_on_the_results": {"notes": ["At Y and Rh, a coarser mesh of k-points may change the gradient by up to a quarter, or by 0.04 × 10²¹ V/m² where it is small.", "Where the asymmetry is near 1, Vzz's sign and axis say little."]}, "run_times": {"this_property": ["r²SCAN single point with electric field gradients, 2 runs (10 atoms): 8 s (1,078 k-points) and 9 s (2,176 k-points) on 16 vCPUs (AMD EPYC)."]}}